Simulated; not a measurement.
{"formula": "Sr3CoRuO6", "space_group": "C2/c", "property": "band gap and magnetic moments under pressure", "method": {"name": "r²SCAN+U (U = 2.3 eV on Co), from cells of slightly less and more volume with the shape and atoms relaxed, at 0 K", "program": "dft", "known_error": "In our tests of r²SCAN on nine mostly stiff crystals without moments, the gap's dE/d ln V was on average 1.0 eV from the measured one and its dE/dP 7 meV per GPa, though a soft crystal's error per GPa can be many times that, and those tests say nothing of a magnet's slopes."}, "notes": ["The remaining notes are on the crystal's structure and ground state.", "r²SCAN+U can choose the wrong magnetic order, or give one to a crystal that really has none.", "With a U, an order of the d orbitals can distort a crystal far more than it really does."], "caution": "The crystal's structure or ground state is in some doubt; see the notes after the results.", "values": {"gap_slope_with_pressure_meV_per_GPa": -14.4, "gap_slope_with_log_volume_eV": 1.63, "least_direct_gap_slope_with_log_volume_eV": 1.81, "log_moment_slope_with_log_volume": 0.03, "hydrostatic_bulk_modulus_GPa": 113}, "structure": {"cell": {"a": 9.116, "b": 9.638, "c": 6.794, "beta": 92.68}, "sites": [["Sr", "4e", 0, 0.1148, 0.25], ["Sr", "8f", 0.1832, 0.4323, 0.3897], ["Co", "4e", 0, 0.7637, 0.25], ["Ru", "4c", 0.25, 0.25, 0], ["O", "8f", 0.0695, 0.3484, 0.0544], ["O", "8f", 0.1224, 0.0868, 0.9082], ["O", "8f", 0.2145, 0.3141, 0.7142]], "relaxed_in": "r²SCAN+U (U = 2.3 eV on Co)", "starting_structure": "a calculated one from the Materials Project"}, "ground_state": {"method": "r²SCAN+U", "program": "dft", "energy_above_hull_meV_per_atom": 0, "band_gap_eV": 0.7, "magnetic_order": "antiferromagnetic"}, "notes_on_the_results": {"notes": ["With 2% less and more volume (steps of 0.02 in ln V), and the shape and atoms relaxed, in the same magnetic order, the pressure changes by +2.37 and −2.15 GPa, which is a bulk modulus of 113 GPa. Each 1% of volume changes a by 0.29%, b by 0.28% and c by 0.43%, and the angles too.", "The r²SCAN+U gap changes by −34 meV when squeezed and by +31 meV when stretched, so dE/d ln V is 1.63 eV and dE/dP is −14.4 meV per GPa.", "The least direct gap changes by −39 meV when squeezed and by +33 meV when stretched, so its dE/d ln V is 1.81 eV and its dE/dP is −16.1 meV per GPa.", "The integral of the spin density's size, which is 0.46 μB per atom, changes by −0.06% when squeezed and by +0.06% when stretched, so d ln m/d ln V is 0.03.", "The remaining notes are on the crystal's structure and ground state.", "The crystal's relaxation began in space group R-3c with 22 atoms in the primitive cell, and didn't keep that symmetry.", "The crystal has moments on Ru, which has no U, and in our tests on such compounds the gap in r²SCAN+U was typically a third of HSE06's.", "The ground state leaves out spin–orbit coupling, which is strong on Ru, and can change or remove the moments, and with them the order and any gap."]}, "run_times": {"this_property": ["r²SCAN+U relaxation in a fixed cell, 9 runs (44 atoms, 64 k-points, spin-polarised): from 91 s (2 steps) to 3.7 min (6 steps) on 16 vCPUs (AMD EPYC), summing to 24 min.", "r²SCAN+U single point with band energies, 3 runs (44 atoms, 64 k-points, spin-polarised): from 77 s to 84 s (both of those: bands at 55 k-points) on 16 vCPUs (AMD EPYC), summing to 4.1 min.", "Together these used 7.5 vCPU-hours."]}}